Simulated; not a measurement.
{"formula": "GdNiSb2", "space_group": "P4/nmm", "property": "optical response and colour of a metal", "method": {"name": "r²SCAN", "program": "dft", "known_error": "In our tests on 21 metals, its reflectance near 633 nm missed the measured one by 4 percentage points in the median, but by 19 to 28 in copper, TiN and AuAl₂, and in an earlier test by 38 in VN."}, "notes": ["The spectrum is that of independent particles, without local fields or spin–orbit coupling. The free electrons' damping isn't calculated, but taken as 0.1 eV. The transitions between bands are smeared by 0.1 eV, and their lifetimes, which would smooth peaks and dips, are left out.", "A reflectance is a flat surface's at normal incidence, and the colour is that of its mirror reflection in daylight. They and ε are means over polarisations. The film is free-standing and has that mean ε, and the sunlight is AM1.5G. The sphere is far smaller than the wavelength, and a value for a range is a mean over photon energy.", "These are the figures of the magnetic order that is given, and can change much with that order. The plasma energy and colour can be far off if the moments are false. r²SCAN misplaces the f levels of Gd, so the transitions from or to them are unreliable.", "The lowest plasmon is taken as the first energy at which ε₁ rises through zero with an ε₂ under 2, or under 5 if that zero is sharp. The strongest peak of energy loss can lie far higher. Over 8 eV ε₁ often grazes zero, so the plasmon can be many eV wide, and another zero could have counted. Its energy hasn't been tested against measurement.", "The remaining notes are on the crystal's structure and ground state.", "r²SCAN can choose the wrong magnetic order in a metal."], "structure": {"origin_choice": 2, "cell": {"a": 4.348, "c": 9.557}, "sites": [["Gd", "2c", 0.25, 0.25, 0.2396], ["Ni", "2a", 0.75, 0.25, 0], ["Sb", "2b", 0.75, 0.25, 0.5], ["Sb", "2c", 0.25, 0.25, 0.8646]], "relaxed_in": "r²SCAN", "starting_structure": "a calculated one from the Open Quantum Materials Database"}, "values": {"unscreened_plasma_energy_of_free_electrons_eV": 3.75, "least_unscreened_plasma_energy_over_polarisations_eV": 2.05, "polarisation_of_plasmon_and_onset": "across c", "lowest_plasmon_eV": 16.07, "interband_onset_eV": null, "reflectance_percent": {"450 nm": 47, "550 nm": 46, "633 nm": 51, "650 nm": 52}, "permittivity_at_633_nm": {"ε1": -2.3, "ε2": 11}, "interband_ε2": {"0.5 eV": 93, "0.75 eV": 51, "1 eV": 31, "1.25 eV": 20, "1.5 eV": 15, "2 eV": 11, "3 eV": 11, "5 eV": 8.7}, "plasmonic_quality_−ε1/ε2_at_633_nm": 0.2, "colour_CIELAB": {"L*": 74, "a*": 3, "b*": 0, "C*": 3}, "sunlight_absorbed_by_an_opaque_piece_percent": 41, "daylight_through_a_10_nm_film_percent": 36, "width_of_hyperbolic_range_eV": 0.0, "absorption_of_a_small_sphere_in_water_um2_per_um3": {"400 to 700 nm": 18, "700 to 1350 nm": 6.1}, "mean_interband_ε2_from_800_to_2500_nm": 36}, "ground_state": {"method": "r²SCAN", "program": "dft", "energy_above_hull_meV_per_atom": 54, "magnetic_order": "antiferromagnetic"}, "notes_on_the_results": {"notes": ["The free electrons' plasma energy is 3.75 eV (4.4 across c and 2.1 along c). The plasmon is given for light polarised across c, where the crystal conducts best. That polarisation's ε₁ first rises through zero at 4.65 eV, but with an ε₂ of 7.2 that is too damped to count as a plasmon. The lowest zero that is sharp, or has little loss, is the plasmon at 16.07 eV.", "For light polarised across c, the ε₂ of the transitions between bands is already over 1 at 0.3 eV, the lowest energy that is looked at, so no onset is given. A clear window, in which it stays under 1 just above the plasmon, is looked for only where the plasmon lies under 5 eV.", "At 633 nm, by axis, ε is −6.7 + 12i across c and 6.5 + 8.6i along c. Depending on the polarisation, it reflects 59% across c and 33% along c, a contrast of 26 points.", "The absorption of a small sphere of it in water has no strong, clear peak between 0.5 and 5 eV, but rises to 51 μm² per μm³ by 5 eV. The sphere's plasmon needs ε₁ near −3.5 and a small ε₂.", "From 1.21 eV to 4.65 eV, ε₁ is negative for one polarisation and positive for another, and that is the widest of several such stretches. But to count as hyperbolic it has to be larger in size than ε₂ in both, and no such range is 0.05 eV wide. Within that stretch it comes nearest at 1.89 eV, where ε is −7.6 + 13i across c and 5.1 + 8.6i along c."]}, "run_times": {"this_property": ["r²SCAN single point with independent-particle optics (8 atoms, 486 k-points, 86 empty bands, spin-polarised): 49 min on 4 vCPUs (AMD EPYC)."]}}